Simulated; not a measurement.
{"material": "amorphous Ta₄₈Bi₂₉Ge₁₂La₁₁ oxide", "family": "optical oxide films and glasses", "design": {"base": "Ta", "second": "Bi", "second_percent": 29, "third": "Ge", "third_percent": 12, "fourth": "La", "fourth_percent": 11}, "nominal_atomic_percent": {"Bi": 9.54, "Ge": 3.95, "La": 3.62, "O": 67.11, "Ta": 15.79}, "method": "One cell of this glass, which learned potentials quenched from the melt and DFT then relaxed. One cell's values scatter about the glass's. Springs kept the hot anions from pairing. So fast a quench leaves more disorder than a real glass has, and the composition may really crystallise or unmix. VASP then calculated the cells in r²SCAN+rVV10 at one k-point, without spin. A cell counts as relaxed if no force is over 0.15 eV/Å. A learned potential proposes how the ions follow a strain or a field, and directions in which it slides are pinned. That can leave one cell's modulus a fifth too high. The moduli are Voigt's averages, an upper bound. Neighbours are counted within 1.32 times the cation's usual distance to its three nearest anions, and their means are over the cations. The mean bond length averages each kind of bond's median. The formation energy is from the elements' crystals and molecules, whose runs had their own cutoff and k-meshes, with no correction. The electrons' responses are plain r²SCAN's. The spectrum is of independent electrons on a finer mesh, with the empty bands raised by HSE06's shift. Tauc's line is fitted where α is 30,000 to 200,000 per cm, and no gap is given where it ends well below the cells' lowest transitions. The index is at 633 nm, from ε∞ in a finite field, with that spectrum's dispersion.", "check_against_measurements": {"summary": "Against measurements on dense films and bulk glasses of oxides and oxynitrides, this method's mean error, and its root-mean-square error in a change, were: density 1% low and 5% (45 cases); Young's modulus 18% low and 21% (29 cases); index 1% high and 3% (34 cases); dielectric constant κ 3% low and 37% (76 cases); Tauc gap 13% low and 23% (31 cases, and 1 with no value). Over amorphous materials of all sorts, they were 1% high and 2% for 50 bond lengths, and 1% high and 13% for 53 coordination numbers. No formation energy or thermal conductivity was compared.", "properties": {"density": {"bar": "met", "least_change_taken_as_resolved": "12%"}, "Young's modulus": {"bar": "missed, with an error in a change of 21% (23% among films), against a bar of 11% and 64% for predicting no change", "least_change_taken_as_resolved": "26%"}, "refractive index": {"bar": "missed, with an error in a change of 4.1% among films, against a bar of 3.5% and 19% for predicting no change", "least_change_taken_as_resolved": "7%"}, "dielectric constant κ": {"bar": "missed, with an error in a change of 37% (45% among films), against a bar of 15% and 90% for predicting no change", "least_change_taken_as_resolved": "57%"}, "Tauc gap": {"bar": "missed, with an error in a change of 23%, against a bar of 9% and 39% for predicting no change", "least_change_taken_as_resolved": "26%"}, "mean bond length": {"bar": "missed, with an error in a change of 2.7% among films, against a bar of 2% and 22% for predicting no change", "least_change_taken_as_resolved": "4%"}, "mean coordination number": {"bar": "missed, with an error in a change of 13% (15% among films), against a bar of 10% and 69% for predicting no change", "least_change_taken_as_resolved": "17%"}}}, "atoms_in_the_cell": {"Bi": 9, "Ge": 4, "La": 3, "O": 66, "Ta": 16}, "density_g_per_cm3": 7.787, "youngs_modulus_gpa": 77.688, "mean_coordination": 5.812, "mean_bond_length_angstrom": 2.132, "formation_energy_ev_per_atom": -2.603, "bulk_modulus_gpa": 62.79, "shear_modulus_gpa": 30.023, "failures": [], "structure_from_the_learned_potential": {"cubic_cell_side_angstrom": 11.237, "positions_angstrom": {"Bi": [[10.195, 2.183, 7.079], [2.369, 6.675, 6.092], [6.999, 8.09, 4.529], [3.385, 10.619, 2.706], [2.509, 7.832, 0.689], [6.28, 2.058, 3.901], [6.613, 1.1, 7.427], [2.455, 3.4, 8.148], [5.936, 9.398, 11.215]], "Ge": [[8.235, 4.142, 2.456], [6.797, 4.082, 9.467], [0.047, 8.888, 2.917], [5.219, 6.008, 0.312]], "La": [[5.447, 1.964, 0.339], [8.853, 7.468, 0.399], [10.797, 5.7, 8.67]], "O": [[0.978, 0.708, 10.134], [4.232, 9.049, 1.491], [4.618, 5.582, 1.896], [3.095, 6.243, 4.033], [7.701, 9.324, 1.674], [10.436, 10.266, 5.644], [8.991, 7.51, 4.727], [8.652, 6.715, 9.246], [0.663, 8.156, 7.17], [10.036, 10.146, 2.976], [4.665, 6.586, 6.362], [9.842, 3.625, 1.84], [10.527, 5.269, 3.962], [8.318, 3.83, 4.174], [3.439, 3.19, 1.732], [3.995, 4.07, 6.926], [10.471, 5.343, 0.125], [10.214, 6.42, 6.498], [7.15, 0.273, 0.388], [5.637, 4.472, 10.765], [9.328, 4.146, 6.72], [8.508, 5.832, 2.122], [0.953, 7.265, 9.949], [5.024, 4.138, 4.339], [0.672, 3.087, 0.394], [8.409, 1.155, 5.961], [1.249, 2.505, 6.58], [6.865, 3.181, 1.971], [0.404, 8.185, 4.474], [8.33, 3.97, 10.343], [8.427, 0.871, 2.97], [1.515, 5.24, 7.491], [3.143, 2.118, 10.518], [3.098, 7.808, 8.111], [2.287, 3.517, 4.253], [9.106, 8.809, 7.34], [9.919, 10.104, 0.293], [1.497, 5.176, 2.149], [6.486, 5.102, 8.1], [9.45, 0.724, 8.69], [1.475, 9.474, 2.163], [2.316, 10.442, 8.129], [6.566, 7.102, 0.372], [5.108, 0.923, 2.531], [6.691, 8.265, 6.642], [5.825, 7.951, 8.984], [1.512, 1.446, 2.762], [6.341, 2.412, 9.248], [7.187, 5.788, 5.502], [9.671, 1.435, 0.138], [10.819, 7.422, 1.95], [5.086, 0.755, 5.824], [10.767, 3.372, 9.238], [3.749, 9.246, 5.898], [7.772, 10.072, 4.734], [5.056, 10.202, 7.786], [6.478, 3.016, 6.426], [2.507, 9.471, 10.402], [2.839, 0.304, 0.837], [4.75, 11.17, 10.306], [3.572, 1.214, 8.121], [2.403, 0.437, 5.233], [7.941, 9.265, 9.868], [11.08, 9.676, 9.163], [3.927, 6.799, 10.721], [10.744, 1.582, 4.749]], "Ta": [[1.374, 1.92, 4.674], [5.659, 4.689, 6.334], [9.194, 0.029, 4.623], [4.817, 8.31, 7.384], [3.644, 11.05, 6.643], [8.589, 10.962, 1.413], [10.39, 8.349, 5.991], [9.066, 5.332, 5.28], [1.482, 8.699, 8.881], [2.111, 2.116, 1.027], [2.982, 0.231, 9.815], [7.746, 8.12, 8.457], [10.487, 11.23, 10.029], [10.945, 5.435, 2.103], [3.521, 4.687, 3.216], [10.054, 3.303, 10.997]]}}, "structure_relaxed_by_dft": {"cubic_cell_side_angstrom": 11.172, "positions_angstrom": {"Bi": [[10.192, 2.082, 7.089], [2.316, 6.704, 5.977], [7.004, 8.018, 4.391], [3.394, 10.634, 2.754], [2.493, 7.801, 0.837], [6.272, 2.058, 3.896], [6.619, 1.062, 7.377], [2.462, 3.383, 8.135], [5.751, 9.145, 11.084]], "Ge": [[8.169, 4.144, 2.448], [6.753, 4.106, 9.344], [0.065, 8.832, 2.981], [5.225, 5.994, 0.264]], "La": [[5.435, 1.96, 0.291], [8.893, 7.496, 0.373], [10.773, 5.646, 8.615]], "O": [[0.9, 0.687, 10.023], [4.209, 8.997, 1.599], [4.543, 5.592, 1.81], [3.033, 6.321, 3.887], [7.611, 9.245, 1.721], [10.421, 10.247, 5.655], [9.034, 7.518, 4.617], [8.697, 6.711, 9.242], [0.585, 7.973, 7.202], [9.999, 10.103, 2.997], [4.631, 6.525, 6.231], [9.783, 3.588, 1.858], [10.535, 5.225, 4.001], [8.26, 3.757, 4.155], [3.458, 3.185, 1.727], [4.051, 4.021, 6.96], [10.397, 5.307, 0.136], [9.824, 6.468, 6.625], [7.103, 0.288, 0.357], [5.473, 4.481, 10.554], [9.407, 4.055, 6.646], [8.539, 5.839, 2.202], [1.014, 7.134, 9.953], [4.982, 4.189, 4.307], [0.655, 3.074, 0.374], [8.376, 1.174, 5.931], [1.285, 2.454, 6.57], [6.78, 3.231, 1.934], [0.449, 8.153, 4.552], [8.217, 3.947, 10.34], [8.322, 0.884, 2.97], [1.477, 5.184, 7.317], [3.12, 2.101, 10.455], [3.093, 7.706, 8.045], [2.29, 3.544, 4.256], [8.981, 8.944, 7.291], [9.832, 9.986, 0.333], [1.509, 5.092, 2.127], [6.567, 5.162, 7.977], [9.278, 0.661, 8.673], [1.485, 9.416, 2.195], [2.317, 10.317, 8.114], [6.661, 6.96, 0.353], [5.098, 0.91, 2.48], [6.662, 8.169, 6.543], [5.804, 7.893, 8.889], [1.546, 1.442, 2.763], [6.298, 2.429, 9.13], [7.168, 5.773, 5.36], [9.606, 1.398, 0.157], [10.816, 7.368, 1.985], [5.048, 0.776, 5.765], [10.643, 3.311, 9.179], [3.683, 9.172, 5.854], [7.728, 10.028, 4.731], [5.058, 10.143, 7.686], [6.487, 3.009, 6.334], [2.432, 9.393, 10.422], [2.769, 0.296, 0.821], [4.693, 11.05, 10.226], [3.475, 1.209, 8.074], [2.385, 0.42, 5.187], [7.87, 9.19, 9.81], [11.002, 9.536, 9.139], [4.12, 7.137, 10.719], [10.685, 1.599, 4.709]], "Ta": [[1.373, 1.936, 4.665], [5.634, 4.675, 6.222], [9.162, 0.035, 4.599], [4.81, 8.237, 7.259], [3.618, 11.004, 6.615], [8.474, 10.884, 1.419], [10.265, 8.332, 6.016], [9.045, 5.266, 5.254], [1.501, 8.574, 8.87], [2.104, 2.129, 1.025], [2.914, 0.19, 9.799], [7.724, 8.044, 8.387], [10.36, 11.094, 9.976], [10.88, 5.384, 2.103], [3.462, 4.708, 3.16], [9.958, 3.265, 10.951]]}}, "run_times": ["melt and quench on the learned potential PET-MAD-S 1.6 (with VASP's single points, to correct its pressure), 6 runs (98 to 103 atoms): 9,511 to 19,408 s each on 4 vCPUs (AMD EPYC).", "r²SCAN+rVV10 relaxation in VASP, 6 runs (98 to 103 atoms): 1,677 to 5,645 s each on 16 vCPUs (AMD EPYC, Intel Xeon).", "r²SCAN response to a field in VASP, 4 runs (98 to 103 atoms): 2,563 to 3,939 s each on 16 vCPUs (AMD EPYC, Intel Xeon).", "r²SCAN response to a field in VASP (again, by damped steps, as the Born charges had missed their sum rule), 4 runs (98 to 103 atoms): 3,928 to 4,709 s each on 16 vCPUs (AMD EPYC, Intel Xeon).", "r²SCAN+rVV10 force constants in VASP, 4 runs (98 to 103 atoms): 1,257 to 1,694 s each on 16 vCPUs (AMD EPYC, Intel Xeon).", "r²SCAN+rVV10 elastic constants in VASP, 6 runs (98 to 103 atoms): 2,186 to 3,640 s each on 16 vCPUs (AMD EPYC).", "HSE06 levels in VASP, 4 runs (98 to 103 atoms): 441 to 580 s each on 16 vCPUs (AMD EPYC).", "r²SCAN optical spectrum in VASP, 4 runs (98 to 103 atoms): 856 to 1,563 s each on 16 vCPUs (AMD EPYC, Intel Xeon)."]}